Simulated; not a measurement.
{"formula": "Cu2AuF6", "space_group": "C2/c", "property": "a calculation that gave no result", "of": {"calculation": "magnetocrystalline anisotropy", "settings": {"functional": "r2SCAN", "self-consistent": false}}, "method": {"name": "magnetocrystalline anisotropy, for the crystal as relaxed in r²SCAN+U (U = 3 eV on Cu)", "program": "dft"}, "notes": ["The remaining notes are on the crystal's structure and ground state.", "r²SCAN+U can choose the wrong magnetic order, or give one to a crystal that really has none.", "Where Cu is beyond divalent, the gap and the moments can be false: r²SCAN with a U gave both to LaCuO₃, whose films are paramagnetic metals (Wang et al., arXiv:2504.07369, 2025)."], "caution": "The crystal's structure or ground state is in some doubt; see the notes after the results.", "structure": {"cell": {"a": 8.929, "b": 10.247, "c": 5.832, "beta": 105.73}, "sites": [["Cu", "8f", 0.1347, 0.0861, 0.1183], ["Au", "4e", 0, 0.3995, 0.25], ["F", "8f", 0.0897, 0.0904, 0.5069], ["F", "8f", 0.1566, 0.2655, 0.1725], ["F", "8f", 0.1571, 0.451, 0.7256]], "relaxed_in": "r²SCAN+U (U = 3 eV on Cu)", "starting_structure": "a calculated one from the Alexandria database"}, "ground_state": {"method": "r²SCAN+U", "program": "dft", "energy_above_hull_meV_per_atom": 125, "magnetic_order": "antiferromagnetic"}, "notes_on_the_results": {"notes": ["The anisotropy is not settled, since second variation couldn't be solved, and self-consistent runs alone aren't made for an order of so low a symmetry. The finest k-mesh has 45 points, with a smearing of 0.05 eV.", "The remaining notes are on the crystal's structure and ground state.", "The crystal has moments on Au, which has no U, and in our tests on such compounds the gap in r²SCAN+U was typically a third of HSE06's."]}, "run_times": {"this_calculation": ["r²SCAN single point with force-theorem magnetic anisotropy, stopped by an error (18 atoms, 45 k-points, spin-polarised): 35 s on 16 vCPUs (AMD EPYC).", "r²SCAN single point (18 atoms, 45 k-points, spin-polarised): 70 s on 4 vCPUs (AMD EPYC).", "pymatgen, Ewald sums of magnetic dipoles: 2 s on 4 vCPUs (Intel Xeon).", "Together these used 14 vCPU-minutes."]}}